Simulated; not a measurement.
{"formula": "Zr3Co2Si7", "space_group": "P2/m", "property": "optical response and colour of a metal", "method": {"name": "r²SCAN", "program": "dft", "known_error": "In our tests on 21 metals, its reflectance near 633 nm missed the measured one by 4 percentage points in the median, but by 19 to 28 in copper, TiN and AuAl₂, and in an earlier test by 38 in VN."}, "notes": ["The spectrum is that of independent particles, without local fields or spin–orbit coupling. The free electrons' damping isn't calculated, but taken as 0.1 eV. The transitions between bands are smeared by 0.1 eV, and their lifetimes, which would smooth peaks and dips, are left out.", "A reflectance is a flat surface's at normal incidence, and the colour is that of its mirror reflection in daylight. They and ε are means over polarisations. The film is free-standing and has that mean ε, and the sunlight is AM1.5G. The sphere is far smaller than the wavelength, and a value for a range is a mean over photon energy.", "The lowest plasmon is taken as the first energy at which ε₁ rises through zero with an ε₂ under 2, or under 5 if that zero is sharp. The strongest peak of energy loss can lie far higher. Over 8 eV ε₁ often grazes zero, so the plasmon can be many eV wide, and another zero could have counted. Its energy hasn't been tested against measurement.", "The remaining notes are on the crystal's structure and ground state.", "r²SCAN puts the magnetic metals Cr, Fe and Co too low in energy beside many of their compounds, so one that has been made can seem unstable, most of all where that element is among its competing phases."], "structure": {"cell": {"a": 3.949, "b": 3.846, "c": 11.842, "beta": 98.79}, "sites": [["Zr", "1a", 0, 0, 0], ["Zr", "2n", 0.3074, 0.5, 0.6287], ["Co", "2m", 0.1316, 0, 0.2598], ["Si", "1e", 0.5, 0.5, 0], ["Si", "2m", 0.2261, 0, 0.446], ["Si", "2m", 0.4009, 0, 0.8221], ["Si", "2n", 0.1473, 0.5, 0.1772]], "relaxed_in": "r²SCAN", "starting_structure": "a calculated one from the Alexandria database"}, "values": {"unscreened_plasma_energy_of_free_electrons_eV": 2.99, "least_unscreened_plasma_energy_over_polarisations_eV": 2.07, "polarisation_of_plasmon_and_onset": "in the direction in which the crystal conducts best", "lowest_plasmon_eV": 18.86, "interband_onset_eV": null, "reflectance_percent": {"450 nm": 52, "550 nm": 55, "633 nm": 59, "650 nm": 60}, "permittivity_at_633_nm": {"ε1": -1.5, "ε2": 27}, "interband_ε2": {"0.5 eV": 75, "0.75 eV": 53, "1 eV": 45, "1.25 eV": 38, "1.5 eV": 31, "2 eV": 25, "3 eV": 17, "5 eV": 13}, "plasmonic_quality_−ε1/ε2_at_633_nm": 0.06, "colour_CIELAB": {"L*": 80, "a*": 1, "b*": 4, "C*": 4}, "sunlight_absorbed_by_an_opaque_piece_percent": 40, "daylight_through_a_10_nm_film_percent": 20, "width_of_hyperbolic_range_eV": 0.0, "absorption_of_a_small_sphere_in_water_um2_per_um3": {"400 to 700 nm": 13, "700 to 1350 nm": 4.0}, "mean_interband_ε2_from_800_to_2500_nm": 46}, "ground_state": {"method": "r²SCAN", "program": "dft", "energy_above_hull_meV_per_atom": 93, "magnetic_order": "none"}, "notes_on_the_results": {"notes": ["The free electrons' plasma energy is 2.99 eV (3.4 nearly perpendicular to the bc plane, 3.3 along b and 2.1 at 4° from c). The plasmon is given for light polarised in the direction in which the crystal conducts best. That polarisation's ε₁ first rises through zero at 1.67 eV, but with an ε₂ of 25 that is too damped to count as a plasmon. The lowest zero that is sharp, or has little loss, is the plasmon at 18.86 eV.", "For light polarised in the direction in which the crystal conducts best, the ε₂ of the transitions between bands is already over 1 at 0.3 eV, the lowest energy that is looked at, so no onset is given. A clear window, in which it stays under 1 just above the plasmon, is looked for only where the plasmon lies under 5 eV.", "The absorption of a small sphere of it in water has no strong, clear peak between 0.5 and 5 eV, but rises to 40 μm² per μm³ by 5 eV. The sphere's plasmon needs ε₁ near −3.5 and a small ε₂.", "From 2.02 eV to 3.50 eV, ε₁ is negative for one polarisation and positive for another, and that is the widest of several such stretches. But to count as hyperbolic it has to be larger in size than ε₂ in both, and no such range is 0.05 eV wide. Within that stretch it comes nearest at 2.48 eV, where ε is −2.2 + 19i nearly perpendicular to the bc plane and 2.9 + 22i at 4° from c."]}, "run_times": {"this_property": ["r²SCAN single point with independent-particle optics (12 atoms, 324 k-points, 130 bands, k·p interpolation between the k-points): 48 s on 16 vCPUs (AMD EPYC)."]}}